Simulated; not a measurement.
{"formula": "BaRh2Si9", "space_group": "C2/c", "property": "point defect", "of": {"defect": "Sb on Si's site", "site": ["Si", "4e", 0, 0.7504, 0.25]}, "method": {"name": "HSE06 supercell at one k-point, with the atoms held where r²SCAN left them after a search in PBEsol, and corrected for its size", "program": "VASP 6.6.1, with our DFT code for the band gap and the permittivities, and pydefect 0.10.1 for the correction"}, "notes": ["Only the nearest neighbours are listed, so longer bonds may be left out.", "A shallow level's depth isn't the hybrid's own, since the model takes its mass and permittivity from the study in r²SCAN.", "The remaining notes are on the crystal's structure and ground state.", "In an intermetallic compound, boride, carbide or silicide of a transition metal, the gap in r²SCAN can be too wide as well as too narrow."], "caution": "Some of these results are doubtful; see the notes after them.", "values": {"host_band_gap_eV": 0.34, "stable_charges": [1, 0], "further_charges_may_be_stable": true, "transition_levels": [{"charges": "+1/0", "above_valence_band_eV": 0.34, "below_conduction_band_eV": 0.0, "kind": "shallow donor"}]}, "structure": {"cell": {"a": 6.235, "b": 21.366, "c": 6.249, "beta": 90.36}, "sites": [["Ba", "4e", 0, 0.1869, 0.25], ["Rh", "4e", 0, 0.569, 0.25], ["Rh", "4e", 0, 0.9318, 0.25], ["Si", "4e", 0, 0.7504, 0.25], ["Si", "8f", 0.0006, 0.3402, 0.5248], ["Si", "8f", 0.1264, 0.0435, 0.1113], ["Si", "8f", 0.128, 0.4555, 0.3889], ["Si", "8f", 0.2267, 0.159, 0.7528]], "relaxed_in": "r²SCAN", "starting_structure": "a calculated one from the Materials Project"}, "ground_state": {"method": "r²SCAN", "program": "our DFT code", "energy_above_hull_meV_per_atom": 11, "magnetic_order": "none"}, "notes_on_the_results": {"notes": ["Charges from +1 to −1 were calculated, in a supercell of 96 atoms whose images lie 12.5 Å apart. There, at one mean-value k-point, away from Γ, VASP relaxed eleven defect structures with PBEsol, and then, with r²SCAN, the best at each charge that the defect held. A relaxation stops, often at its first step in the second functional, once it is predicted to gain under 4 meV more in the first or 8 meV in the second, and that gain is counted. One that runs out of steps may have up to 50 meV left. The size correction (after Kumagai and Oba) uses a static permittivity of 30 to 45 by axis, from our DFT code's perturbation theory with r²SCAN. That functional gives this crystal a direct gap of only 0.30 eV, so the permittivity is a rough one, from a coarse k-mesh that avoids the points of high symmetry. Of three sites it is on the one that is lowest at a charge of +1, by 0.27 and 0.35 eV in PBEsol. Its other charges were started only there, and on another site its levels may differ. Of the five sites that Si has, only three were calculated.", "VASP then ran HSE06 on two of the defect's structures and on the perfect cell, with the atoms held. Those are the states that were stable in r²SCAN or might become so, and the hybrid hasn't tested any other charge. The valence-band top is the perfect cell's highest level, moved by r²SCAN's step from its k-point to the true top, and the gap of 0.3 eV is HSE06's by our DFT code.", "As the Fermi level rises through the gap, the defect's charge goes from +1 to 0. (+1/0) is shallow: no deeper state of its electron was found, and a hydrogen-like model with a calculated band mass of 0.64 free-electron masses binds it by under 0.01 eV. No negative state was found to be stable in the gap.", "Counting from the valence-band top, the study from r²SCAN's energies, in the same gap, has (+1/0) shallow, under 0.01 eV from the conduction-band bottom by a hydrogen-like model.", "At a charge of +1, it has 4 Si at 2.62 Å, where Si had 4 Si at 2.39 Å.", "In HSE06 some of the charge is in a band at a charge of 0, so that state is left out.", "This method can miss carriers that trap themselves on low-spin Co in its oxides, so it may miss one on Rh here, and a shallow level may in truth be deep. At a charge of −1 the extra electrons spread widely from each of the search's usual starting structures that settled in PBEsol, whose conduction band lies too low. So three distorted starting structures were relaxed again at a k-point where that band lies 0.21 eV higher. None gave a settled structure with those electrons localised in the gap. A DX centre isn't ruled out.", "These further numbers aren't settled. A state at a charge of 0 isn't counted, since some of the charge is in a band. If it is counted, then by HSE06's own states, at +1 and 0, (+1/0) lies 0.15 eV inside the conduction band. The energy of so spread an electron depends on the cell. At its one k-point, the perfect crystal's lowest empty level lies 0.32 eV above the conduction-band bottom, and the electron gains up to 0.08 eV by exchange with itself."], "on_the_method": {"known_error": "Twenty donors' levels were 0.13 eV from measured ones on average, but the eight deeper than 0.1 eV were 0.3 off and the worst 1.2."}}, "run_times": {"this_property": ["Our DFT code, r²SCAN single point (24 atoms, 24 k-points): 6 s on 4 vCPUs (AMD EPYC 9R45).", "Our DFT code, HSE06 single point with band energies, 3 runs (24 atoms, 36 k-points): from 2.4 min (bands at 5 k-points) to 3.9 min (bands at 10 k-points) on 32 vCPUs, summing to 8.8 min.", "Our DFT code, r²SCAN single point with band energies (24 atoms, 48 k-points, bands at 4 k-points): 24 s on 4 vCPUs (Intel Xeon Platinum 8375C).", "Our DFT code, r²SCAN DFPT permittivity and Born charges with their ground state (24 atoms, 36 k-points): 35 min on 4 vCPUs (Intel Xeon).", "Our DFT code, r²SCAN DFPT Γ-point phonons with their ground state (24 atoms, 36 k-points): 3.8 min on one H100 GPU.", "pydefect, finite-size charge corrections, 11 runs: 2 to 4 s each on 4 vCPUs, summing to 28 s.", "Its runs, timed or not, include those on the perfect crystal, and the semilocal search for the defect's structures."]}}